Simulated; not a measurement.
{"formula": "LuRhIn", "space_group": "Pnma", "property": "Bader charges", "method": {"name": "r²SCAN, with Bader's analysis of the density", "program": "our DFT code", "known_error": "In our tests on over 100 crystals, our DFT code's and VASP's mean charges of an element differed by 0.01 e in the median, and by about 0.3 e at most, in perchlorates, where our DFT code's match a calculation with all the electrons."}, "notes": ["A Bader charge is not an oxidation state: in a salt it's usually smaller, and in an alloy it also counts how the atoms share the space.", "Our own script averages the atoms' charges, and gives any maximum of the density on a bond between two like atoms of a non-metal or metalloid to those atoms.", "Electrons between the atoms, as in an electride, count as an atom's unless the density has a maximum there."], "values": {"mean_charges_e": {"Lu": 1.61, "Rh": -1.59, "In": -0.02}, "mean_basin_volumes_Å3": {"Lu": 15.4, "Rh": 24.7, "In": 20.7}}, "structure": {"cell": {"a": 6.869, "b": 4.21, "c": 8.409}, "sites": [["Lu", "4c", 0.0372, 0.25, 0.1748], ["Rh", "4c", 0.2438, 0.25, 0.87], ["In", "4c", 0.1428, 0.25, 0.5599]], "relaxed_in": "r²SCAN", "starting_structure": "a measured one from the Crystallography Open Database"}, "ground_state": {"method": "r²SCAN", "program": "our DFT code", "energy_above_hull_meV_per_atom": 7, "magnetic_order": "none"}, "run_times": {"this_property": ["Our DFT code, r²SCAN single point with Bader charges (12 atoms, 360 k-points): 67 s on 4 vCPUs (AMD EPYC)."]}}